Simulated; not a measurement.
{"formula": "Cs6SI2Br2", "space_group": "C2/m", "property": "electric field gradients and quadrupole couplings", "method": {"name": "r²SCAN+rVV10", "program": "dft", "known_error": "In our tests on 74 crystals, 83 quadrupole couplings of various elements lay typically 10% from the measured ones, and within 25% four times in five, though small ones can be far off."}, "notes": ["The gradients are for atoms at rest. Vzz is the tensor's principal value of largest size. A coupling is the size of eQVzz/h, for the isotope's tabulated quadrupole moment Q (Stone, IAEA, INDC(NDS)-0833, 2021). A site's number counts its element's sites in the structure's order.", "Spin–orbit coupling is left out, which can move the gradients at and beside I. In our tests it moved some heavy elements' by next to nothing, and Bi's in Bi₂Se₃ by over half.", "The remaining notes are on the crystal's structure and ground state.", "The gap in r²SCAN+rVV10 is typically 20 to 30% too narrow, by our tests."], "caution": "Some of these results are doubtful; see the notes after them.", "values": {"sites": {"Cs1": {"Vzz_1e21_V_per_m2": -1.19, "asymmetry": 0.06, "isotope": "133Cs", "quadrupole_coupling_size_MHz": 0.099, "highest_NQR_line_MHz": 0.021}, "Cs2": {"Vzz_1e21_V_per_m2": -8.99, "asymmetry": 0.96, "isotope": "133Cs", "quadrupole_coupling_size_MHz": 0.746, "highest_NQR_line_MHz": 0.144}, "S": {"Vzz_1e21_V_per_m2": 0.7, "asymmetry": 0.02, "isotope": "33S", "quadrupole_coupling_size_MHz": 1.17, "highest_NQR_line_MHz": 0.587}, "I": {"Vzz_1e21_V_per_m2": 1.0, "asymmetry": 0.86, "isotope": "127I", "quadrupole_coupling_size_MHz": 16.7, "highest_NQR_line_MHz": 4.52}, "Br": {"Vzz_1e21_V_per_m2": 0.56, "asymmetry": 0.18, "Vzz_axis": "at 87° to its shortest bond (to Cs)", "isotope": "79Br", "quadrupole_coupling_size_MHz": 4.18, "highest_NQR_line_MHz": 2.1}}}, "structure": {"cell": {"a": 9.1, "b": 15.251, "c": 9.252, "beta": 108.54}, "sites": [["Cs", "4i", 0.2249, 0, 0.7796], ["Cs", "8j", 0.2216, 0.1627, 0.2101], ["S", "2a", 0, 0, 0], ["I", "4h", 0, 0.1784, 0.5], ["Br", "4g", 0, 0.3411, 0]], "relaxed_in": "r²SCAN+rVV10", "starting_structure": "a calculated one from the Alexandria database"}, "ground_state": {"method": "r²SCAN+rVV10", "program": "dft", "energy_above_hull_meV_per_atom": 82, "magnetic_order": "none"}, "notes_on_the_results": {"notes": ["By Löwdin's projections, Br's p orbital along the axis of Vzz holds 1.82 electrons, and the two across it 1.82 each on average. These counts move charge from anions to cations, so they compare only between sites with like neighbours, and to about 0.03 electron. In our tests an imbalance of under 0.2 electron followed the gradient poorly.", "Where the asymmetry is near 1, Vzz's sign and axis say little."]}, "run_times": {"this_property": ["r²SCAN+rVV10 single point with electric field gradients (11 atoms, 64 k-points): 20 s on 16 vCPUs (Intel Xeon).", "r²SCAN+rVV10 single point (11 atoms, 64 k-points): 27 s on 16 vCPUs (Intel Xeon).", "Together these used 13 vCPU-minutes."]}}